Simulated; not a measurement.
{"formula": "AsOF", "space_group": "Cc", "property": "Pockels effect", "method": {"name": "r²SCAN perturbation theory for χ⁽²⁾, the Raman tensors and the Born charges, and r²SCAN+rVV10 finite displacements for the vibrations at Γ, in a clamped cell at 0 K and at low optical frequency", "program": "The DFT code, with our own scripts for combining those by Veithen, Gonze and Ghosez's formula", "known_error": "In our tests on ten bulk crystals with gaps over 1.5 eV in r²SCAN, a main entry was typically 16% from the measured one and 0.6 to 1.3 times it, but three or four times off against films of AlN and GaN, and other entries were rougher."}, "notes": ["r is in Voigt's notation, with x along a, y along b and z normal to both. Symmetry gives the entries that aren't listed, and all change sign in the inverted crystal.", "Each largest value is over all polarisations of the light and directions of the field. The field's sense, which isn't given, is the one that makes r positive, and its parts' signs follow that.", "A field E changes the refractive index n by −n³rE/2.", "The electrons' and the ions' parts are given for the six largest entries only.", "The remaining notes are on the crystal's structure and ground state.", "The gap in r²SCAN+rVV10 is typically 20 to 30% too narrow, by our tests."], "caution": "The crystal's structure or ground state is in some doubt; see the notes after the results.", "structure": {"cell": {"a": 4.548, "b": 9.196, "c": 4.556, "beta": 94}, "sites": [["As", "4a", 0, 0.1186, 0], ["O", "4a", 0.0351, 0.0651, 0.374], ["F", "4a", 0.1078, 0.3839, 0.4615]], "relaxed_in": "r²SCAN+rVV10", "starting_structure": "a calculated one from the Alexandria database"}, "values": {"largest_r_pm_per_V": 5.64, "largest_n3r_pm_per_V": 25.9, "largest_n3r_over_the_permittivity_along_the_field_pm_per_V": 5.82, "of_the_largest_r": {"light_polarised": "along a", "field": "along a", "electrons_part_pm_per_V": 0.97, "ions_part_pm_per_V": 4.67, "clamped_permittivity_along_the_field": 4.45, "vibrations_that_give_most": [{"frequency_cm-1": 552, "part_pm_per_V": 4.31, "kinetic_energy": "78% on F and 19% on As"}]}, "r_pm_per_V": {"r11": -5.64, "r62": 1.55, "r33": 1.0, "r53": -0.84, "r23": -0.83, "r42": -0.22, "r31": -0.13, "r51": 0.06, "r21": -0.04, "r13": 0.03}, "electrons_parts_pm_per_V": {"r11": -0.97, "r62": 0.3, "r33": 0.01, "r53": -0.15, "r23": 0.33, "r42": 0.27}, "ions_parts_pm_per_V": {"r11": -4.67, "r62": 1.25, "r33": 0.98, "r53": -0.69, "r23": -1.15, "r42": -0.49}, "refractive_indices_for_light_polarised": {"along b": 1.657, "along a": 1.662, "along z": 1.84}}, "ground_state": {"method": "r²SCAN+rVV10", "program": "dft", "energy_above_hull_meV_per_atom": 0, "magnetic_order": "none"}, "notes_on_the_results": {"notes": ["The electrons' response keeps r²SCAN's own gap, which is about 4.7 eV on its k-mesh, though a mesh can miss the band edges. The cell is clamped, as above its acoustic resonances, so the part that a piezoelectric strain adds is left out.", "The product n³r is largest for about the same light and field as r.", "The ratio of n³r to the clamped permittivity along the field is largest for about the same light and field as r.", "The remaining notes are on the crystal's structure and ground state.", "Learned potentials relaxed some other structures of this formula and put them higher, and DFT didn't calculate them, so one may still be lower."]}, "run_times": {"this_property": ["r²SCAN DFPT Raman tensors and χ⁽²⁾ with their ground state (6 atoms, 4×4×4 k-mesh, 6×6×6 k-mesh for the density and further k-points of its own for the field's response): 30 s on 16 vCPUs (AMD EPYC).", "r²SCAN+rVV10 finite-difference Γ-point phonons with their ground state (6 atoms, 90 k-points): 27 s on 16 vCPUs (AMD EPYC).", "r²SCAN DFPT permittivity and Born charges with their ground state (6 atoms, 90 k-points, further k-points of its own for the field's response): 24 s on 4 vCPUs (AMD EPYC).", "Together these used 17 vCPU-minutes."]}}